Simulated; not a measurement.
{"formula": "C8H12CuN2O8S2", "space_group": "P2_1/c", "property": "effective masses", "method": {"name": "r²SCAN+rVV10 without spin–orbit coupling or phonons, as the bare bands' conductivity masses, averaged over each edge's carriers at 300 K", "program": "The DFT code and BoltzTraP2 26.3.1"}, "notes": ["The layers lie in the bc plane.", "A carrier's mass is the harmonic mean over directions.", "The distance to the next band is the least at one k-point, among the states within 0.1 eV of the edge.", "A density-of-states mass is that of one band with both spins which would hold as many carriers.", "The moments are held in their order, which a real crystal may have lost at 300 K. Another order, even of nearly the same energy, can halve or double a heavy mass.", "Values are capped at 50 mₑ. A heavier mass is only rough, and the interpolation's noise can make it far too light.", "Coordinates of k are in the reciprocal axes of the conventional cell.", "The remaining notes are on the crystal's structure and ground state.", "r²SCAN binds monovalent Cu in oxides too weakly against divalent Cu and the metal, by about 0.1 eV for each Cu atom in our test against measurement. So it makes Cu₂O unstable against CuO and Cu, though the real one is stable.", "Without a U, the gap in r²SCAN+rVV10 of a compound with moments on an open d shell can be several times too narrow.", "r²SCAN+rVV10 can choose the wrong magnetic order, or give one to a crystal that really has none."], "caution": "Some of these results are doubtful; see the notes after them.", "structure": {"cell": {"a": 9.788, "b": 7.46, "c": 8.846, "beta": 95.8}, "sites": [["N", "4e", 0.1373, 0.1911, 0.012], ["H", "4e", 0.1793, 0.5845, 0.8433], ["H", "4e", 0.2642, 0.6183, 0.3307], ["H", "4e", 0.317, 0.1192, 0.1518], ["H", "4e", 0.3937, 0.7313, 0.2982], ["H", "4e", 0.4136, 0.6462, 0.5678], ["H", "4e", 0.471, 0.04, 0.8365], ["Cu", "2a", 0, 0, 0], ["C", "4e", 0.0476, 0.6862, 0.1589], ["C", "4e", 0.0937, 0.1697, 0.4176], ["C", "4e", 0.1879, 0.0361, 0.4107], ["C", "4e", 0.2619, 0.2156, 0.077], ["O", "4e", 0.0938, 0.5752, 0.2562], ["O", "4e", 0.1152, 0.6792, 0.6161], ["O", "4e", 0.3607, 0.6421, 0.3684], ["O", "4e", 0.454, 0.6256, 0.6723], ["S", "4e", 0.3325, 0.0869, 0.5258]], "relaxed_in": "r²SCAN+rVV10", "starting_structure": "a measured one from the Crystallography Open Database"}, "values": {"electron_mass_mₑ": 23, "electron_masses_by_direction_mₑ": {"at 2° from a": 17, "along b": 19, "at 2° from the normal to the ab plane": "over 50"}, "electron_mass_within_layers_mₑ": 29, "electron_density_of_states_mass_mₑ": 13, "effective_density_of_conduction_states_at_300_K_per_cm3": 1.1e+21, "conduction_bottom_at": "zone-boundary point k = (0.5, 0.5, 0)", "distance_to_the_next_conduction_band_of_its_spin_eV": 0.0, "distance_to_the_conduction_bottom_of_the_other_spin_eV": 1.12, "hole_mass_mₑ": 7.6, "hole_masses_by_direction_mₑ": {"along b": 6.2, "at 5° from c": 6.4, "at 5° from the normal to the bc plane": 13}, "hole_mass_within_layers_mₑ": 6.3, "hole_density_of_states_mass_mₑ": 7.6, "effective_density_of_valence_states_at_300_K_per_cm3": 5.3e+20, "valence_top_at": "zone-boundary point k = (0.5, 0, 0)", "distance_to_the_next_valence_band_of_its_spin_eV": 0.0, "distance_to_the_valence_top_of_the_other_spin_eV": 0.18}, "ground_state": {"method": "r²SCAN+rVV10", "program": "dft", "energy_above_hull_meV_per_atom": 172, "magnetic_order": "ferromagnetic", "kind_of_order_is_decided_in_this_method": false}, "notes_on_the_results": {"notes": ["Electrons, whose edge lies at the zone-boundary point k = (0.5, 0.5, 0): 16.6 mₑ at 2° from a, 18.8 along b and 65 at 2° from the normal to the ab plane, with a harmonic mean of 23.3. Within the layers the mass runs from 18.8 mₑ along b to 62 along c, with a harmonic mean of 28.8, or 27.3 with the heavier counted as 50. Their density-of-states mass, that of one band with both spins which would hold as many carriers as all their valleys do, is 12.7 mₑ. Two bands of one spin meet at the edge, to within 5 meV. The other spin's edge lies about 1.12 eV higher.", "The gap of these bands, 1.86 eV, is well under HSE06's, 4.23, but HSE06 can overstate the gaps of such compounds, so either may be the nearer.", "The remaining notes are on the crystal's structure and ground state.", "Its volume ends 7% smaller than in the measured structure from which it began. The calculation leaves out thermal and zero-point expansion.", "The magnetic order is undecided, since the lowest states are too close to rank with confidence."], "on_the_method": {"known_error": "We have no test on magnets or on bands as narrow as its electrons' and holes', whose masses depend strongly on the functional, and whose real carriers often hop as small polarons."}}, "run_times": {"this_property": ["r²SCAN+rVV10 single point with band energies, 6 runs (66 atoms, 72 k-points, spin-polarised): from 47 s (bands at 1 k-point) to 5.7 min (bands at 320 k-points) on 16 vCPUs (Intel Xeon), summing to 22 min.", "BoltzTraP2, band interpolation and Boltzmann transport (66 atoms, 6 bands, 352 irreducible k-points): 3 s on 4 vCPUs (AMD EPYC).", "Together these used 6.0 vCPU-hours."]}}